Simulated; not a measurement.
{"defect": "F in place of O", "place": "9.6 Å from the electrode's outer plane at interface 1, in the amorphous SiO₂", "stack": "amorphous SiO₂ between W(110) electrodes with 1.8 more O per nm²", "series": ["F in place of O, in a stack of amorphous SiO₂ between W(110) electrodes with 1.8 more O per nm², by its depth", "Impurities in place of O in the middle of the oxide, in a stack of amorphous SiO₂ between W(110) electrodes with 1.8 more O per nm², by the element", "F in place of O in the middle of the oxide, for amorphous SiO₂ between electrodes, by the electrode"], "model": "The clean cell has 210 atoms and an area of 114 Å², with sides of 10.4 and 11.0 Å. It repeats the electrode and the oxide with no vacuum, so it's a shorted capacitor with two interfaces, whose outer planes of metal are 19.6 Å apart. The electrode is 5 atomic planes of bcc W(110). It has r²SCAN's lattice. The oxide has 2 O atoms beyond its formula for each interface. The learned potential PET-MAD melted the oxide and cooled it over 19 ps to its bulk's density, with springs that kept the electrode whole, the silica fully bonded and the layers from mixing. r²SCAN took the lowest of 2 such stacks, tried 28 local disturbances on it (none of the last round lowered it by over 0.06 eV), and relaxed its atoms and period. It is one model, and a real interface has many structures. A barrier comes from a straight line through the oxide's inner potentials, extended towards the metal, though in a glass they can bend. ", "method": "Plane-wave PAW DFT, with waves that fade out about a cutoff of 510 eV and end at 561, a shifted 2×2×1 k-mesh and 0.2 eV of Gaussian smearing, extrapolated to none. The meta-GGA r²SCAN and the screened hybrid HSE06 each relaxed all the atoms, and the meta-GGA LAK is a single point on r²SCAN's structures. Each functional's last run had a search for lower electronic states, and a free spin unless a note says otherwise. A hybrid gives the oxide the widest gap of these, and is the least suited to the metal. The learned potential PET-MAD relaxed 14 starts at this site. r²SCAN relaxed 3 of the resulting forms, and then the lowest with its ions moved as for a higher and a lower charge. HSE06 began from r²SCAN's lowest, from any near rival of another charge, and with those moves if a level lay near the Fermi level. Before r²SCAN's lowest form was chosen, another learned potential relaxed 64 distortions of the best so far, and r²SCAN relaxed 3 of the new forms that it gave. The lattice is the clean stack's. Every formation energy includes r²SCAN's step to a 4×4×1 mesh, which is +0.01 eV. The oxide's band edges are its bulk's in the same functional, lined up by the potential at its inner atoms. A glass's lie in the tails of its bands. The cell is neutral, so any charge on the defect comes from the electrodes, whose Fermi level sets it. Every value is for this cell's 8.8 × 10¹³ defects per cm², with no correction to a lone defect. Inside the oxide that density favours smaller charges, lowers a positive defect's levels and raises a negative one's. No value has vibrations or temperature.", "known_errors": "Against 10 measured barriers for electrons, in stacks with stoichiometric interfaces, HSE06 was 1.34 eV off on average (42% of their size), mostly too low. That failed our check, as it did no better between like cases than predicting no change. Against 8 measured barriers for electrons, in stacks with oxidised interfaces, HSE06 was 0.80 eV off on average (25% of their size), mostly too low. That failed our check, as it did no better between like cases than predicting no change. A defect's shift of the barrier had the measured sign in 9 of 9 cases in HSE06, as a median over sites, though 7 of those medians were under 0.1 eV. No formation energy or size of a shift was checked. Where this model's barriers differ from a real gate's, a defect inside the oxide can take another charge there, and its energy differs by about its charge times that. In r²SCAN, doubling the cell's area (at one k-point) lowered the formation energies of charged defects inside the oxide by 0.07 to 0.21 eV in HfO₂ (four cases, averaging 3.5% of their mean size) and by 0.4 to 0.5 eV in SiO₂ (three, 23%). It moved two in amorphous Al₂O₃ by −0.1 and +0.7 eV, the second of which had rebuilt the small cell's glass, and two at an interface by up to 0.06 eV. A harder search, from other random starts, agreed within 0.02 eV in 22 of 23 sampled cases, and lowered one O vacancy in a glass by 1.4 eV (23%). Both used only PET-MAD. Further starts from another learned potential lowered 5 of 50 cases by over 0.1 eV, by a median of 0.4 eV (19%) and up to 4.8, and the method says whether this case had those. No search annealed, so a lower form can still be missed, above all in a glass.", "conventions": "A formation energy exchanges atoms with F₂ molecules and O₂ molecules. Edges and peaks count from the Fermi level, and the near atoms' places from the defect, with z rising through the oxide from interface 1 to 2. The barrier runs from the Fermi level to the oxide's conduction edge, and HSE06's is for its own relaxed stack. The bands' shift fades towards a far electrode because the two are shorted. A peak is one in the density of Kohn–Sham states on the oxide's atoms near the defect, between −5 and +2.8 eV, and isn't a charge transition level. An orbital of both spins that lay wholly on those atoms would count as two states. The defect's charge state counts from the clean site, and is inferred from the count of electrons, the spin and the electrode's gain of Bader electrons, where those agree. Other charge states are given if they were found within 0.7 eV in r²SCAN, or 0.35 in HSE06. The electrode's gain is a tenth to four fifths of the charge, since the oxide's polarisation offsets part of it, and its outer layer can take part.", "the_site_in_the_clean_stack_in_r²SCAN": [{"atom": "O177", "bonds_angstrom": ["Si 1.61", "Si 1.62"], "bader_charge": -1.68}], "inferred_charge_state": {"HSE06": "0", "LAK": "0", "r²SCAN": "0"}, "other_charge_states_found_eV_higher": {"LAK": {"+1": 0.5}, "r²SCAN": {"+1": 0.44}}, "electron_barrier_of_the_clean_interface_eV": {"HSE06": 2.77, "LAK": 2.27, "r²SCAN": 2.51}, "agreement_of_the_functionals": {"formation_energy": "the same sign in all, with a spread of 0.10 eV, or 5% of its mean size"}, "relaxed_structure": {"HSE06": {"bonds_angstrom": {"F211": {"Si111": 1.58}}, "largest_move_of_a_host_atom_angstrom": {"within 5 Å": 0.92, "beyond": 0.64}, "near_atoms_angstrom": {"F211": [0.0, 0.0, 0.0], "Si111": [-0.67, -0.69, 1.26], "O181": [0.49, -1.56, 1.95], "O117": [-1.92, -1.58, 0.77], "O153": [-1.2, 0.42, 2.28], "O136": [-1.33, 2.52, 0.19], "Si150": [-2.39, 1.56, -0.56], "O154": [-1.09, -2.59, -1.44], "O170": [1.96, -2.61, 0.02], "O175": [-2.07, 1.61, -2.16], "Si119": [1.74, -2.53, 1.6], "Si96": [-2.37, -2.54, -0.45], "Si205": [-0.11, -2.69, -2.71], "O156": [1.48, -2.68, -2.44], "O127": [-0.34, -1.44, -3.67], "Si179": [-1.05, 1.29, 3.64], "Si115": [-0.7, 3.97, -0.12]}}, "r²SCAN": {"bonds_angstrom": {"F211": {"Si111": 1.59}}, "largest_move_of_a_host_atom_angstrom": {"within 5 Å": 0.99, "beyond": 0.72}}}, "other_minima_without_the_electronic_search": {"HSE06": [{"eV_higher": 0.39, "bonded_to": "two Si"}], "r²SCAN": [{"eV_higher": 0.04, "bonded_to": "one Si", "spin_in_the_oxide_muB": 1.0}, {"eV_higher": 0.14, "bonded_to": "one Si", "spin_in_the_oxide_muB": 1.0}, {"eV_higher": 0.44, "bonded_to": "two Si"}, {"eV_higher": 0.95, "bonded_to": "one Si"}]}, "electrons": {"HSE06": {"oxide_edges_nearest_the_defect_in_the_clean_stack_eV": {"valence": -4.67, "conduction": 2.81}, "those_edges_as_the_layer_of_defects_shifts_them_eV": {"valence": -4.71, "conduction": 2.76}, "peaks_that_it_adds_in_that_gap": [{"eV": -1.89, "state": "filled", "states_on_the_near_atoms": 0.9, "mostly_on": ["Si150", "O175"]}, {"eV": 1.57, "state": "empty", "states_on_the_near_atoms": 0.8, "mostly_on": ["Si150"]}], "bader_electrons_gained_by_the_electrode": 0.0, "bader_charges": {"F211": -0.88, "Si111": 3.35}, "their_changes_from_the_clean_stack": {"Si111": 0.01}, "spin_on_the_near_atoms_muB": 0.88, "shift_of_the_oxide's_bands_eV_by_distance_from_that_interface": {"4 Å": -0.01, "6 Å": -0.01, "10 Å": -0.05, "13 Å": -0.02, "16 Å": -0.02}}, "LAK": {"oxide_edges_nearest_the_defect_in_the_clean_stack_eV": {"valence": -3.92, "conduction": 2.3}, "those_edges_as_the_layer_of_defects_shifts_them_eV": {"valence": -3.96, "conduction": 2.26}, "peaks_that_it_adds_in_that_gap": [{"eV": -1.61, "state": "filled", "states_on_the_near_atoms": 0.8, "mostly_on": ["Si150", "O175"]}, {"eV": 1.48, "state": "empty", "states_on_the_near_atoms": 0.8, "mostly_on": ["Si150", "O175"]}], "bader_electrons_gained_by_the_electrode": 0.0, "bader_charges": {"F211": -0.88, "Si111": 3.4}, "their_changes_from_the_clean_stack": {"Si111": 0.0}, "spin_on_the_near_atoms_muB": 0.88, "shift_of_the_oxide's_bands_eV_by_distance_from_that_interface": {"4 Å": -0.01, "6 Å": 0.0, "10 Å": -0.05, "13 Å": -0.02, "16 Å": -0.03}}, "r²SCAN": {"oxide_edges_nearest_the_defect_in_the_clean_stack_eV": {"valence": -3.82, "conduction": 2.54}, "those_edges_as_the_layer_of_defects_shifts_them_eV": {"valence": -3.87, "conduction": 2.5}, "peaks_that_it_adds_in_that_gap": [{"eV": -1.46, "state": "filled", "states_on_the_near_atoms": 0.8, "mostly_on": ["Si150", "O175"]}, {"eV": 1.41, "state": "empty", "states_on_the_near_atoms": 0.8, "mostly_on": ["Si150"]}], "bader_electrons_gained_by_the_electrode": 0.0, "bader_charges": {"F211": -0.88, "Si111": 3.37}, "their_changes_from_the_clean_stack": {"Si111": 0.0}, "spin_on_the_near_atoms_muB": 0.88, "shift_of_the_oxide's_bands_eV_by_distance_from_that_interface": {"4 Å": -0.01, "6 Å": 0.0, "10 Å": -0.05, "13 Å": -0.03, "16 Å": -0.03}}}, "run_times": ["search of the defect's forms with the learned potential PET-MAD (210 atoms): 183 s on 16 vCPUs (AMD EPYC).", "relaxation with r²SCAN (210 atoms): 64 s on 16 vCPUs (AMD EPYC).", "single point with r²SCAN, 4 runs (210 atoms): 213 to 977 s each on 32 vCPUs (AMD EPYC, AMD EPYC 9755).", "relaxation with r²SCAN, 8 runs (210 atoms): 266 to 717 s each on 32 vCPUs (AMD EPYC 9755, Intel Xeon).", "relaxations with a learned potential, and not DFT (210 atoms): 11 s on one shared H100.", "single point with r²SCAN (210 atoms): 43 s on one H100.", "relaxation with r²SCAN (210 atoms): 24 s on one H100.", "single point with HSE06, 2 runs (210 atoms): 118 to 126 s each on one H200.", "relaxation with HSE06 (210 atoms): 37 s on one H200.", "relaxation with HSE06, 5 runs (210 atoms): 37 to 61 s each on one H100.", "single point with HSE06 (210 atoms): 135 s on one H100.", "single point with LAK (210 atoms): 445 s on 32 vCPUs (AMD EPYC).", "single point with LAK, 2 runs (210 atoms): 40 to 57 s each on one H100."]}